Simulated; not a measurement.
{"material": "amorphous SiO₂/largely crystalline HfO₂ with an oxide layer of 50% Ce and 50% Gd", "family": "dipole layers between amorphous silica and largely crystalline hafnia", "design": {"dopant": "Ce", "codopant": "Gd", "share": 50}, "added_cations_1e14_per_cm2": {"Ce": 3.63, "Gd": 3.63}, "method": "Learned potentials made this structure. NEP89 quenched the two films, and PET-MAD relaxed them, and then, with every mass set to 25 u, melted the middle of the stack at 5000 K, held it at 3200 K for 4.5 ps, cooled it to 1400 K in 9 ps and then to 100 K, and relaxed it. r²SCAN in VASP at 420 eV (PAW, Γ point, dipole correction) then relaxed it for up to 12 steps, towards 0.12 eV/Å. Atoms tagged 0 stayed where the potentials put them, and those tagged 2 moved as one body. A threshold shift is the vacuum step of a blank, which is the same stack with a layer of HfO₂, less this stack's. The learned potential is poor for open 4f shells, so it melted Y in place of Gd, and only the DFT relaxation tells the two apart. There Gd is trivalent, with its 4f electrons held in the core, so their levels are left out of the gap. Our DFT code has no PAW file of Eu, Gd or Yb with 4f in the core, so VASP calculated these cells. The undoped ones are our DFT code's.", "check_against_measurements": "This method missed its check: for six elements, differences between mean shifts were 0.32 V off, where 0.25 was allowed and predicting no change gives 0.44. That supports a large change's direction, and not its size. The other quantities are unchecked. No measured shift was compared for Ce. Measured with Gd alone, in other stacks: about −0.35 V from a cap of unknown dose, though +0.11 V without the gate's silicon overlayer (Caraveo-Frescas et al., Applied Physics Letters, 2012).", "limits": "There is no silicon channel, gate metal or fixed charge, and the layer was put at the interface by hand. The potentials have no explicit long-range electrostatics. PET-MAD's energies favour large dipoles more than r²SCAN's do, so it probably exaggerates differences between layers. The slab's free faces can set its gap. The melt's height is fixed by an assumed volume for each oxide, which the added thickness mostly repeats.", "note": "This is one small glass. Its step scatters from glass to glass by 0.6 to 1.2 V, depending on the layer, so only the mean of many is a prediction. A state's shares are of its weight inside VASP's PAW spheres, and another division would give other shares.", "zero_of_the_shifts": "The blank only adds HfO₂ to HfO₂, which should shift nothing, yet its vacuum step lies 0.26 ± 0.05 V from that of the stack with no layer, for an unknown cause. So the zero of these shifts is unsure by about that much, and those from the blank were mostly more negative than the measured ones.", "threshold_shift_of_all_cells_V": {"mean": -0.372, "standard_error": 0.061, "cells": 125, "mean_from_the_stack_with_no_layer": -0.116}, "r2SCAN": {"vacuum_step_hafnia_less_silica_eV": -1.666, "slab_gap_eV": 1.308, "highest_filled_state_shares": {"O": 0.77, "Si": 0.0, "Hf": 0.01, "Gd": 0.01, "Ce": 0.2}, "lowest_empty_state_shares": {"O": 0.02, "Si": 0.0, "Hf": 0.0, "Gd": 0.0, "Ce": 0.98}, "threshold_shift_V": 0.095, "largest_force_left_eV_per_angstrom": 0.393, "dopants": {"Ce": {"effective_coordination_number": 5.28, "oxygen_bond_angstrom": 2.225, "share_of_its_oxygens_on_Si": 0.05, "share_of_its_oxygens_on_Hf": 0.79}, "Gd": {"effective_coordination_number": 5.7, "oxygen_bond_angstrom": 2.314, "share_of_its_oxygens_on_Si": 0.43, "share_of_its_oxygens_on_Hf": 0.52}}, "Si_O_Si_bridges": 43, "oxygens_on_one_Si": 10, "O_O_bonds": 0}, "structure_from_the_learned_potentials": {"cell_angstrom": [10.5, 10.5, 29.0], "elements": "O Si Si O O Si Si O O Si O O O O O O Si Si O O O O O Si O O O O O Si O O Si Si Si O O O O O Si O Si O O Si O Si O O O O O O Si Si Si O Si O Si O O O O O Si Si Si O O O O O O O Hf O O Hf Hf O Hf O Hf O O Hf O O O Hf O O Hf O Hf O O Hf O O O O Hf O O O Hf Hf O O O Hf O Hf O Hf O O O Hf O Hf O Hf O O O Hf O O Hf O O Hf O Hf O O O Hf O O O O O Gd O O Gd Gd O O Gd O O O O O Ce Ce Ce O O Ce", "tags": "0111011010010010000011001111000001011000110100110100011000110100110110001221211212112121121222211112112222122112222121112112211212111221221121221111111111111111111111", "positions_angstrom": [[3.617, 1.126, 7.227], [8.3, 5.786, 12.675], [6.811, 1.665, 10.795], [7.638, 0.841, 9.673], [2.63, 7.328, 5.4], [3.907, 5.745, 11.655], [2.931, 2.832, 11.339], [6.095, 4.151, 5.637], [6.701, 8.862, 12.111], [1.507, 3.139, 6.023], [9.418, 0.23, 5.854], [1.897, 8.394, 9.76], [2.141, 4.634, 5.784], [0.182, 6.115, 5.846], [6.075, 2.902, 10.014], [10.441, 2.784, 5.691], [6.279, 2.517, 5.827], [1.749, 6.162, 6.176], [7.219, 9.412, 6.706], [8.988, 1.961, 7.777], [4.431, 9.91, 13.161], [0.307, 6.522, 10.67], [2.459, 2.173, 5.126], [8.832, 9.543, 6.807], [3.4, 4.34, 11.014], [4.503, 8.855, 10.703], [5.646, 0.643, 11.237], [2.678, 6.786, 11.649], [9.32, 8.074, 6.41], [2.61, 7.685, 8.496], [4.846, 8.746, 6.167], [6.202, 2.205, 7.426], [6.778, 5.261, 6.628], [7.191, 8.332, 13.566], [9.443, 6.507, 6.782], [10.198, 1.086, 10.2], [7.762, 2.167, 11.96], [1.699, 2.822, 7.618], [9.465, 6.393, 8.414], [7.808, 2.2, 5.376], [1.384, 7.605, 11.135], [5.228, 6.374, 10.873], [3.26, 8.761, 5.943], [0.899, 8.82, 12.035], [5.09, 1.649, 5.111], [9.194, 1.832, 6.152], [2.923, 1.843, 9.882], [5.323, 9.7, 11.842], [9.324, 9.931, 8.305], [8.35, 6.046, 11.061], [3.969, 6.852, 8.809], [2.619, 8.9, 7.421], [6.53, 4.688, 8.127], [8.478, 7.267, 13.453], [5.628, 5.898, 14.072], [3.077, 2.262, 8.254], [6.088, 8.315, 7.073], [6.265, 6.781, 6.583], [9.568, 5.765, 9.941], [9.322, 9.444, 20.041], [3.602, 1.123, 5.596], [3.799, 2.187, 12.539], [8.343, 5.433, 6.283], [1.749, 6.509, 7.784], [9.748, 4.19, 9.936], [6.865, 5.248, 13.213], [5.746, 3.326, 8.504], [9.097, 0.876, 9.018], [5.039, 7.599, 9.811], [5.972, 8.356, 8.706], [3.092, 10.142, 5.093], [4.138, 3.494, 8.354], [0.531, 5.798, 15.608], [0.188, 7.896, 21.883], [0.237, 9.647, 23.838], [6.294, 9.721, 20.015], [1.603, 9.645, 22.363], [1.383, 6.213, 20.199], [0.919, 0.504, 17.937], [6.852, 2.638, 22.382], [0.076, 7.875, 19.672], [5.44, 0.893, 21.893], [7.663, 2.557, 18.336], [3.937, 2.798, 20.066], [9.443, 4.389, 23.474], [10.438, 9.343, 15.542], [8.295, 9.643, 23.903], [0.119, 4.524, 19.786], [3.898, 8.212, 18.417], [7.963, 4.388, 22.095], [9.368, 6.206, 19.857], [6.851, 6.139, 22.381], [3.038, 9.643, 23.898], [8.297, 6.142, 23.903], [1.602, 2.644, 22.361], [5.77, 1.814, 18.037], [5.352, 7.746, 19.759], [4.112, 6.08, 19.849], [6.529, 4.456, 18.201], [6.855, 9.64, 22.377], [8.507, 5.754, 16.505], [3.479, 0.517, 18.803], [5.481, 2.638, 23.854], [5.436, 4.388, 21.895], [1.601, 6.145, 22.363], [2.718, 7.895, 22.079], [9.164, 7.954, 18.009], [7.966, 7.89, 22.09], [9.442, 7.891, 23.473], [5.193, 4.351, 19.744], [7.723, 2.821, 16.307], [5.437, 7.884, 21.895], [8.296, 2.638, 23.907], [9.444, 0.892, 23.472], [5.482, 6.137, 23.854], [3.816, 1.014, 14.181], [0.186, 4.394, 21.882], [5.05, 1.19, 19.789], [6.715, 7.762, 18.307], [5.75, 1.542, 14.805], [0.239, 2.644, 23.839], [7.621, 0.937, 15.164], [6.62, 2.697, 20.264], [4.185, 4.392, 23.476], [5.481, 9.641, 23.844], [2.49, 9.618, 17.819], [8.753, 1.127, 19.157], [2.72, 0.893, 22.077], [0.668, 2.714, 16.352], [4.185, 7.891, 23.476], [6.609, 6.094, 20.248], [4.307, 5.562, 13.193], [0.083, 0.668, 19.785], [2.716, 4.397, 22.079], [0.238, 6.142, 23.84], [7.899, 9.503, 18.575], [0.191, 0.898, 21.881], [4.186, 0.891, 23.474], [1.387, 9.552, 20.181], [0.939, 2.578, 20.068], [7.968, 0.891, 22.087], [7.929, 6.012, 18.406], [3.039, 2.644, 23.89], [3.039, 6.146, 23.895], [5.964, 7.488, 14.206], [1.385, 2.597, 11.735], [5.384, 5.28, 15.507], [9.73, 3.003, 11.66], [7.663, 9.561, 14.458], [7.773, 0.137, 16.983], [5.384, 3.337, 16.272], [1.441, 0.249, 11.3], [1.274, 7.863, 17.928], [3.926, 4.279, 17.902], [9.574, 3.969, 15.478], [9.383, 4.695, 13.22], [2.807, 10.239, 15.994], [9.04, 4.016, 18.68], [9.358, 1.755, 14.483], [3.388, 2.355, 15.872], [2.75, 6.166, 18.13], [2.365, 2.574, 17.789], [9.904, 7.381, 15.795], [1.314, 4.566, 18.19], [1.835, 0.662, 13.542], [0.716, 0.737, 15.325]]}, "structure_after_r2SCAN": {"cell_angstrom": [10.5, 10.5, 29.0], "elements": "O Si Si O O Si Si O O Si O O O O O O Si Si O O O O O Si O O O O O Si O O Si Si Si O O O O O Si O Si O O Si O Si O O O O O O Si Si Si O Si O Si O O O O O Si Si Si O O O O O O O Hf O O Hf Hf O Hf O Hf O O Hf O O O Hf O O Hf O Hf O O Hf O O O O Hf O O O Hf Hf O O O Hf O Hf O Hf O O O Hf O Hf O Hf O O O Hf O O Hf O O Hf O Hf O O O Hf O O O O O Gd O O Gd Gd O O Gd O O O O O Ce Ce Ce O O Ce", "tags": "0111011010010010000011001111000001011000110100110100011000110100110110001221211212112121121222211112112222122112222121112112211212111221221121221111111111111111111111", "positions_angstrom": [[3.617, 1.126, 7.227], [8.284, 5.804, 12.479], [6.809, 1.708, 10.828], [7.874, 1.005, 9.857], [2.63, 7.328, 5.4], [3.941, 5.754, 11.617], [3.009, 2.816, 11.289], [6.095, 4.151, 5.637], [6.728, 8.766, 11.577], [1.507, 3.139, 6.023], [9.418, 0.23, 5.854], [1.806, 8.329, 9.755], [2.141, 4.634, 5.784], [0.182, 6.115, 5.846], [6.157, 2.96, 10.025], [10.441, 2.784, 5.691], [6.279, 2.517, 5.827], [1.749, 6.162, 6.176], [7.219, 9.412, 6.706], [8.988, 1.961, 7.777], [4.677, 9.812, 12.98], [0.215, 6.391, 10.684], [2.459, 2.173, 5.126], [8.832, 9.543, 6.807], [3.522, 4.325, 11.004], [4.351, 8.87, 10.562], [5.637, 0.611, 10.928], [2.637, 6.692, 11.57], [9.32, 8.074, 6.41], [2.61, 7.685, 8.496], [4.846, 8.746, 6.167], [6.202, 2.205, 7.426], [6.778, 5.261, 6.628], [7.408, 8.497, 13.031], [9.443, 6.507, 6.782], [10.414, 1.028, 10.087], [7.629, 2.05, 12.186], [1.699, 2.822, 7.618], [9.465, 6.393, 8.414], [7.808, 2.2, 5.376], [1.303, 7.466, 11.108], [5.254, 6.407, 10.854], [3.26, 8.761, 5.943], [0.835, 8.655, 12.055], [5.09, 1.649, 5.111], [9.194, 1.832, 6.152], [2.962, 1.818, 9.848], [5.362, 9.676, 11.562], [9.324, 9.931, 8.305], [8.181, 5.931, 10.858], [3.969, 6.852, 8.809], [2.619, 8.9, 7.421], [6.53, 4.688, 8.127], [8.612, 7.359, 13.002], [5.705, 6.281, 13.989], [3.077, 2.262, 8.254], [6.088, 8.315, 7.073], [6.265, 6.781, 6.583], [9.502, 5.658, 9.87], [9.546, 9.6, 19.214], [3.602, 1.123, 5.596], [3.992, 2.17, 12.366], [8.343, 5.433, 6.283], [1.749, 6.509, 7.784], [9.708, 4.088, 9.843], [6.911, 5.373, 13.287], [5.746, 3.326, 8.504], [9.211, 0.892, 8.998], [5.037, 7.599, 9.78], [5.972, 8.356, 8.706], [3.092, 10.142, 5.093], [4.138, 3.494, 8.354], [1.166, 6.017, 15.206], [0.38, 8.054, 21.056], [0.429, 9.805, 23.011], [6.549, 9.891, 19.192], [1.795, 9.803, 21.536], [1.55, 6.377, 19.437], [1.191, 0.668, 17.276], [7.044, 2.797, 21.555], [0.287, 7.985, 18.871], [5.633, 1.052, 21.066], [7.903, 2.763, 17.532], [4.23, 2.914, 19.302], [9.636, 4.548, 22.647], [10.453, 9.58, 15.056], [8.488, 9.801, 23.076], [0.379, 4.692, 18.965], [4.166, 8.344, 17.591], [8.155, 4.546, 21.268], [9.571, 6.31, 18.991], [7.044, 6.298, 21.554], [3.231, 9.802, 23.071], [8.49, 6.301, 23.076], [1.795, 2.802, 21.534], [6.004, 2.036, 17.237], [5.584, 7.885, 18.928], [4.354, 6.228, 18.901], [6.845, 4.631, 17.443], [7.047, 9.799, 21.55], [8.845, 6.037, 15.713], [3.768, 0.606, 18.216], [5.674, 2.797, 23.027], [5.628, 4.546, 21.068], [1.794, 6.304, 21.536], [2.91, 8.054, 21.252], [9.418, 8.119, 17.216], [8.158, 8.049, 21.263], [9.634, 8.05, 22.646], [5.427, 4.523, 18.936], [7.938, 3.018, 15.518], [5.63, 8.042, 21.068], [8.488, 2.796, 23.08], [9.636, 1.05, 22.645], [5.675, 6.295, 23.027], [4.03, 0.918, 13.956], [0.378, 4.552, 21.055], [5.401, 1.313, 18.99], [6.956, 7.947, 17.48], [5.917, 1.593, 14.319], [0.431, 2.803, 23.012], [7.848, 1.223, 14.267], [6.907, 2.859, 19.461], [4.377, 4.551, 22.649], [5.673, 9.799, 23.017], [2.711, 9.708, 17.315], [8.953, 1.272, 18.299], [2.912, 1.051, 21.25], [1.006, 2.827, 15.844], [4.377, 8.05, 22.649], [6.825, 6.275, 19.439], [4.384, 5.781, 13.169], [0.23, 0.81, 19.013], [2.908, 4.555, 21.252], [0.43, 6.301, 23.013], [8.154, 9.685, 17.688], [0.383, 1.057, 21.054], [4.378, 1.05, 22.647], [1.6, 9.683, 19.371], [1.15, 2.728, 19.306], [8.161, 1.049, 21.26], [8.157, 6.262, 17.556], [3.232, 2.802, 23.063], [3.231, 6.304, 23.068], [6.239, 7.804, 13.936], [1.477, 2.654, 11.721], [5.288, 5.876, 15.479], [9.82, 2.855, 11.582], [7.98, 9.869, 13.549], [8.003, 0.291, 16.101], [5.606, 3.572, 15.495], [1.638, 0.018, 11.088], [1.528, 7.989, 17.177], [4.217, 4.328, 17.194], [9.945, 4.155, 15.094], [9.452, 4.783, 12.933], [3.05, 10.31, 15.498], [9.428, 4.12, 17.673], [9.73, 1.998, 13.844], [3.625, 2.443, 15.36], [3.092, 6.27, 17.002], [2.719, 2.667, 17.318], [10.398, 7.578, 15.04], [1.716, 4.702, 17.525], [2.1, 0.509, 13.146], [0.906, 0.914, 14.855]]}, "run_times": ["melt and quench of 2 cells with the learned potential PET-MAD, 64 runs (166 atoms): 2,301 to 6,951 s each on 4 vCPUs (AMD EPYC, Intel Xeon).", "r²SCAN relaxation in VASP, 128 runs (166 atoms): 1,410 to 22,341 s each on 16 vCPUs (AMD EPYC, Intel Xeon).", "HSE06 single point in VASP, 4 runs (166 atoms): 1,555 to 2,785 s each on 16 vCPUs (AMD EPYC, Intel Xeon)."]}